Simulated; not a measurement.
{"formula": "La2MgRh3Sn4", "space_group": "P-4m2", "property": "Mössbauer parameters", "of": {"nucleus": "119Sn"}, "method": {"name": "r²SCAN", "program": "dft", "known_error": "In our tests its isomer shifts missed 27 measured ones by 0.12 mm/s on average, and its splittings were typically a quarter off, and too large for tin(II)."}, "notes": ["The parameters are for atoms at rest. Velocities are for the γ ray of 23.87 keV. The splitting has the sign of eQVzz, for the excited level's tabulated quadrupole moment Q of −132 mb (Stone, IAEA, INDC(NDS)-0833, 2021). A site's number counts its element's sites in the structure's order.", "The isomer shift is against CaSnO₃ or SnO₂, from the density at the nucleus by a straight line that is fitted to the measured shifts of 27 sites. How well it ranks similar crystals hasn't been tested.", "Spin–orbit coupling is left out, which can move the gradients at and beside Sn. In our tests it moved some heavy elements' by next to nothing, and Bi's in Bi₂Se₃ by over half.", "Where the asymmetry is near 1, the signs and Vzz's axis say little."], "values": {"sites": {"Sn1": {"isomer_shift_mm_per_s": 1.65, "quadrupole_splitting_mm_per_s": 0.73, "Vzz_1e21_V_per_m2": -8.81, "asymmetry": 0, "Vzz_axis": "along c"}, "Sn2": {"isomer_shift_mm_per_s": 1.63, "quadrupole_splitting_mm_per_s": 0.72, "Vzz_1e21_V_per_m2": -8.69, "asymmetry": 0, "Vzz_axis": "along c"}, "Sn3": {"isomer_shift_mm_per_s": 1.75, "quadrupole_splitting_mm_per_s": 0.12, "Vzz_1e21_V_per_m2": 1.22, "asymmetry": 0.98}}, "mean_isomer_shift_mm_per_s": 1.69}, "structure": {"cell": {"a": 4.514, "c": 11.172}, "sites": [["La", "2g", 0, 0.5, 0.2597], ["Mg", "1a", 0, 0, 0], ["Rh", "1b", 0.5, 0.5, 0], ["Rh", "2g", 0, 0.5, 0.6239], ["Sn", "1c", 0.5, 0.5, 0.5], ["Sn", "1d", 0, 0, 0.5], ["Sn", "2g", 0, 0.5, 0.8568]], "relaxed_in": "r²SCAN", "starting_structure": "a calculated one from the Alexandria database"}, "ground_state": {"method": "r²SCAN", "program": "dft", "energy_above_hull_meV_per_atom": 63, "magnetic_order": "none"}, "notes_on_the_results": {"notes": ["At Sn3 the asymmetry is so near 1 that the quadrupole splitting and Vzz have no sign.", "By Löwdin's projections, Sn1's valence shell holds 1.32 s and 2.72 p electrons, of which the p orbital along the axis of Vzz holds 1.01 electrons, and the two across it 0.86 each on average; Sn2's valence shell holds 1.31 s and 2.72 p electrons, of which the p orbital along the axis of Vzz holds 1.00 electrons, and the two across it 0.86 each on average; Sn3's valence shell holds 1.44 s and 3.21 p electrons, of which the p orbital along the axis of Vzz holds 1.03 electrons, and the two across it 1.09 each on average. These counts move charge from anions to cations, so they compare only between sites with like neighbours, and to about 0.03 electron. In our tests an imbalance of under 0.2 electron followed the gradient poorly. In a few test crystals an s electron was worth about +3.6 mm/s of shift, and a p electron −0.4."]}, "run_times": {"this_property": ["r²SCAN single point with electric field gradients (10 atoms, 1,620 k-points): 26 s on 16 vCPUs (AMD EPYC).", "r²SCAN single point with electric field gradients (10 atoms, 784 k-points): 76 s on 4 vCPUs (Intel Xeon).", "r²SCAN single point (10 atoms, 384 k-points): 64 s on 4 vCPUs (Intel Xeon).", "Together these used 16 vCPU-minutes."]}}